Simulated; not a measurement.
{"subject": "A step of wet etching: the Si–N bond of Si(NH₂)₃–NHSiH₃, attacked in water by H₂PO₄⁻, with 3 further water molecules", "context": "The cluster is a free molecule that stands for one site of silicon nitride, with no lattice to hold it. The etchant is met in hot phosphoric acid. Clusters and etchants are crossed systematically, so this needn't be a workable etch, and one step's rate isn't a film's etch rate.", "cluster_smiles": "N[Si:1](N)(N)[NH:2][SiH3]", "etchant_smiles": "[O-:3]P(O)(O)=O", "numbered_atoms": "1 is the centre, 2 leaves it, and 3 or an atom like it attacks. Protons on N, O, S and halogens are free to move, so the names are of the starting forms.", "total_charge": -1, "method": {"search": "A learned potential (OrbMol-v2), with a correction for the solvent that we fitted to DFT, searched at random for the complexes, intermediates and saddles, with protons passing directly or by way of the other molecules. It kept only paths on which the named etchant breaks the named bond, though a water may bind the centre too, and which leave the cluster's other bonds whole. So an attack by another of the molecules, on another bond or on a capping group may be faster. Most of that search ran on a quicker network that we taught to copy the potential, which then refined the lowest. All structures are closed shells, so no path by way of radicals, or of the solid's own electrons and holes, was searched.", "structures_and_vibrations": "B3LYP-D4 in PySCF, in a C-PCM continuum of water with SMD's radii (but at least 2 Å for metals), then converged the lowest candidates, followed each saddle downhill to both its ends by relaxations in short steps, and gave the vibrations, by differences of its forces. Its basis is def2-SVP on H to F, and def2-TZVP on heavier atoms without the main groups' f functions, with diffuse functions on N, chalcogens and halogens. Every structure, vibration and energy here is from DFT or beyond. ", "energies": "Final energies are single points by PySCF, in the def2-TZVPD basis with density fitting, in SMD's continuum of water at 25 °C, with SMD18's radii for Br and I and at least 2 Å for each metal. Elements past Kr have def2's scalar-relativistic core potentials, and there is no other relativity, no spin–orbit coupling and no counterpoise correction. The second continuum is C-PCM, with 1.2 times the van der Waals radii (1.32 Å for H, and at least 2.4 Å for metals) and no surface tensions. The values in a vacuum are on the same structures. There most ions with two or more negative charges don't bind their last electrons, which only the basis holds in. CCSD(T) is a composite estimate of its basis limit in a vacuum, with ωB97M-V's solvation energy added: Hartree–Fock in quadruple zeta, MP2's correlation extrapolated from triple and quadruple zeta (both by PySCF), and Psi4's DLPNO-CCSD(T) less its local MP2 in triple zeta, with its normal cut-offs, but for a tight one on pairs and looser ones on triples. The bases are jun-cc-pV(n+d)Z for H, B to F and Al to Cl, cc-pwCVnZ for the d block, and aug-cc-pwCVnZ less its highest diffuse shell for the heavier p block, with core potentials from Cu on. The d block's outer cores and the heavier p block's d shells are correlated, and other cores are frozen. On 14 small reactions of ours, the local approximation was 0.014 eV (0.6% of their mean size) from canonical CCSD(T) on average, and at most 0.04 eV (3%), and bound every complex a little too weakly.", "charges_and_bond_orders": "Charges, Wiberg's bond orders (both in intrinsic atomic orbitals) and frontier levels are ωB97M-V's in SMD. Atoms are numbered by their lines in that point's own structure, and angles are in degrees.", "free_energies": "A free energy adds to each method's energy the zero-point and thermal terms of a rigid rotor and harmonic oscillator, with Grimme's free-rotor entropy for soft modes, at 1 mol/L. Each state is the lowest arrangement that was found for it, with no symmetry number or entropy of conformers, so values are for one bond. Changes of conformer and of hydrogen bonds, the moves of protons away from an intermediate's centre or within the reactants' and products' complexes, and a metal's uptake of water are all taken to be fast.", "barriers_and_rates": "The barrier is the largest rise in free energy along the path, from the separate reactants, their complex, or any intermediate that is reached before that rise's top. B3LYP-D4, with estimated thermal terms, judges which minima off the path are so reached. But where such a minimum seemed deep enough to raise the barrier, and its way in lay within about 30 kJ/mol of that top, ωB97M-V at 25 °C settles it for all methods. Every method's barrier is along the path that is lowest by ωB97M-V, which needn't be its own lowest. Rates are Eyring's, with no tunnelling or recrossing. The continuum is that of pure water at 25 °C at every temperature, which is a rough stand-in for a hot or concentrated bath, and its own entropy is counted in the energy. Bringing molecules together costs a gas's entropy here, so a barrier from the separate reactants probably grows too fast with temperature, by roughly 15 kJ/mol in 100 K, and these rates give no reliable activation energy."}, "known_errors": "These calculations missed their check against measurements, in every method. On 31 measured rates of molecules in water, ωB97M-V's barriers are 13 kJ/mol (17%) off on average, which is over a hundredfold in rate. It orders 49 of 53 clearly different pairs of molecules' rates rightly, but its differences are about as far off as the measured ones are large. Against 19 etch rates of Si, Ge and their compounds, each taken as one site's barrier, it's 27 kJ/mol (30%) off, and orders only 16 of 21 clear pairs rightly, so it doesn't predict selectivities. Its 22 activation energies are 30 kJ/mol (51%) too low on average. No molecule tested an oxidation, fluoride's attack on Si, or any bond of Si or Ge but Si–O, and nothing tested HfO₂, ZrO₂, a low-k film or any III–V compound but AlN. For Si–N bonds, ωB97M-V's barriers are 38 kJ/mol (40%) too low on average against six etch rates of silicon nitride, and they wrongly make it faster than silica in dilute HF. In our own tests, three new searches in place of the one, with an earlier and less thorough way of following them up, moved 102 barriers by 4 kJ/mol (6%) on average, 13 of them by over 10, and by at most 26. Converging and vibrating the structures again in a triple-zeta basis on every atom moved 21 smaller cases' barriers by 1.2 kJ/mol (1.4%) on average, and by at most 4. The forces leave out the grid's response. Adding it, on a finer grid, moved 34 structures' free energies by 0.3 kJ/mol on average (0.4% of a typical barrier), and by at most 3.", "separate_reactants": {"about": "The zero of every level is the cluster alone at 1 mol/L, and the etchant together with its waters at 1 mol/L, each in the continuum.", "cluster": {"centre": "Si2", "centre's_charge": 1.74, "centre's_neighbours": [{"atoms": "Si2–N5", "group": "NH(Si), which leaves", "length_ang": 1.733, "bond_order": 0.74, "charge": -1.2, "hydrogen_bonds_accepted": 0}, {"atoms": "Si2–N1", "group": "NH₂", "length_ang": 1.723, "bond_order": 0.79, "charge": -1.05, "hydrogen_bonds_accepted": 0, "angle_from_the_leaving_atom": 103}, {"atoms": "Si2–N3", "group": "NH₂", "length_ang": 1.719, "bond_order": 0.81, "charge": -1.06, "hydrogen_bonds_accepted": 0, "angle_from_the_leaving_atom": 121}, {"atoms": "Si2–N4", "group": "NH₂", "length_ang": 1.72, "bond_order": 0.81, "charge": -1.05, "hydrogen_bonds_accepted": 0, "angle_from_the_leaving_atom": 104}], "highest_filled_eV": -9.282, "lowest_empty_eV": 0.824}, "etchant_with_its_waters": {"molecules": "H₂PO₄⁻ + 3 H₂O", "highest_filled_eV": -10.132}}, "mechanism": "associative: the centre takes a new group, and the bond breaks afterwards", "lowest_path_found": [{"point": "the reactants' complex", "molecules": "Si₂H₁₀N₄ + H₂PO₄⁻ + 3 H₂O", "free_energy_at_25_C_kJ_per_mol": {"ωB97M-V": 9.8, "PBE0-D3(BJ)": -0.2, "r²SCAN-D4": 0.4, "LC-ωPBE-D3(BJ)": 5.3, "ωB97M-V in C-PCM": 17.5}, "energy_without_thermal_terms_by_ωB97M-V_kJ_per_mol": -53.4, "centre": "Si2", "centre's_charge": 1.75, "centre's_neighbours": [{"atoms": "Si2–N5", "group": "NH(Si), which leaves", "length_ang": 1.724, "bond_order": 0.77, "charge": -1.19, "hydrogen_bonds_accepted": 1}, {"atoms": "Si2–N1", "group": "NH₂", "length_ang": 1.734, "bond_order": 0.78, "charge": -1.02, "hydrogen_bonds_accepted": 1, "angle_from_the_leaving_atom": 115}, {"atoms": "Si2–N3", "group": "NH₂", "length_ang": 1.714, "bond_order": 0.83, "charge": -1.04, "hydrogen_bonds_accepted": 0, "angle_from_the_leaving_atom": 105}, {"atoms": "Si2–N4", "group": "NH₂", "length_ang": 1.747, "bond_order": 0.73, "charge": -0.99, "hydrogen_bonds_accepted": 1, "angle_from_the_leaving_atom": 105}]}, {"point": "saddle 1", "what": "Between the two ends of its descents, Si2–O7 forms.", "unstable_mode_per_cm": "94i", "that_mode_mostly_changes": ["Si2–O7"], "free_energy_at_25_C_kJ_per_mol": {"ωB97M-V": 29.6, "PBE0-D3(BJ)": 28.6, "r²SCAN-D4": 25.6, "LC-ωPBE-D3(BJ)": 24.2, "ωB97M-V in C-PCM": 44.9}, "energy_without_thermal_terms_by_ωB97M-V_kJ_per_mol": -44.1, "centre": "Si2", "centre's_charge": 1.73, "centre's_neighbours": [{"atoms": "Si2–N5", "group": "NH(Si), which leaves", "length_ang": 1.712, "bond_order": 0.82, "charge": -1.17, "hydrogen_bonds_accepted": 0}, {"atoms": "Si2–N1", "group": "NH₂", "length_ang": 1.745, "bond_order": 0.77, "charge": -1.06, "hydrogen_bonds_accepted": 0, "angle_from_the_leaving_atom": 101}, {"atoms": "Si2–N3", "group": "NH₃", "length_ang": 1.862, "bond_order": 0.52, "charge": -0.79, "hydrogen_bonds_accepted": 0, "angle_from_the_leaving_atom": 109}, {"atoms": "Si2–N4", "group": "NH₂", "length_ang": 1.725, "bond_order": 0.81, "charge": -0.99, "hydrogen_bonds_accepted": 1, "angle_from_the_leaving_atom": 132}, {"atoms": "Si2–O7", "group": "O(P)", "length_ang": 2.275, "bond_order": 0.21, "charge": -1.01, "hydrogen_bonds_accepted": 1, "angle_from_the_leaving_atom": 78}]}, {"point": "intermediate 1", "what": "an adduct", "molecules": "Si₂H₁₂PN₄O₄⁻ + 3 H₂O", "free_energy_at_25_C_kJ_per_mol": {"ωB97M-V": -18.9, "PBE0-D3(BJ)": -21.9, "r²SCAN-D4": -24.8, "LC-ωPBE-D3(BJ)": -25.1, "ωB97M-V in C-PCM": -7.8}, "energy_without_thermal_terms_by_ωB97M-V_kJ_per_mol": -98.7, "centre": "Si2", "centre's_charge": 1.71, "centre's_neighbours": [{"atoms": "Si2–N5", "group": "NH(Si), which leaves", "length_ang": 1.74, "bond_order": 0.75, "charge": -1.18, "hydrogen_bonds_accepted": 0}, {"atoms": "Si2–N1", "group": "NH₂", "length_ang": 1.747, "bond_order": 0.76, "charge": -1.01, "hydrogen_bonds_accepted": 1, "angle_from_the_leaving_atom": 120}, {"atoms": "Si2–N3", "group": "NH₃", "length_ang": 2.061, "bond_order": 0.38, "charge": -0.77, "hydrogen_bonds_accepted": 0, "angle_from_the_leaving_atom": 88}, {"atoms": "Si2–N4", "group": "NH₂", "length_ang": 1.759, "bond_order": 0.73, "charge": -1.0, "hydrogen_bonds_accepted": 1, "angle_from_the_leaving_atom": 121}, {"atoms": "Si2–O10", "group": "O(P)", "length_ang": 1.768, "bond_order": 0.52, "charge": -0.99, "hydrogen_bonds_accepted": 0, "angle_from_the_leaving_atom": 90}]}, {"point": "saddle 2", "what": "Between the two ends of its descents, H27 moves from O7 to N5.", "unstable_mode_per_cm": "909i", "that_mode_mostly_changes": ["N5–H27", "O7–H27"], "free_energy_at_25_C_kJ_per_mol": {"ωB97M-V": -5.8, "PBE0-D3(BJ)": -15.7, "r²SCAN-D4": -19.6, "LC-ωPBE-D3(BJ)": -18.4, "ωB97M-V in C-PCM": 6.4}, "energy_without_thermal_terms_by_ωB97M-V_kJ_per_mol": -66.9, "centre": "Si2", "centre's_charge": 1.71, "centre's_neighbours": [{"atoms": "Si2–N5", "group": "NH(Si), which leaves", "length_ang": 1.897, "bond_order": 0.53, "charge": -1.08, "hydrogen_bonds_accepted": 1}, {"atoms": "Si2–N1", "group": "NH₃", "length_ang": 2.002, "bond_order": 0.42, "charge": -0.77, "hydrogen_bonds_accepted": 0, "angle_from_the_leaving_atom": 176}, {"atoms": "Si2–N3", "group": "NH₂", "length_ang": 1.718, "bond_order": 0.83, "charge": -1.03, "hydrogen_bonds_accepted": 0, "angle_from_the_leaving_atom": 92}, {"atoms": "Si2–N4", "group": "NH₂", "length_ang": 1.744, "bond_order": 0.77, "charge": -1.0, "hydrogen_bonds_accepted": 1, "angle_from_the_leaving_atom": 95}, {"atoms": "Si2–O9", "group": "O(P)", "length_ang": 1.703, "bond_order": 0.61, "charge": -1.01, "hydrogen_bonds_accepted": 0, "angle_from_the_leaving_atom": 91}], "other_changing_bonds": [{"atoms": "N5–H27", "length_ang": 1.353, "bond_order": 0.37}, {"atoms": "O7–H27", "length_ang": 1.167, "bond_order": 0.47}]}, {"point": "intermediate 2", "what": "an adduct", "molecules": "Si₂H₁₂PN₄O₄⁻ + 3 H₂O", "free_energy_at_25_C_kJ_per_mol": {"ωB97M-V": -12.2, "PBE0-D3(BJ)": -15.1, "r²SCAN-D4": -19.1, "LC-ωPBE-D3(BJ)": -21.9, "ωB97M-V in C-PCM": 8.3}, "energy_without_thermal_terms_by_ωB97M-V_kJ_per_mol": -91.8, "centre": "Si2", "centre's_charge": 1.73, "centre's_neighbours": [{"atoms": "Si2–N5", "group": "NH₂(Si), which leaves", "length_ang": 1.997, "bond_order": 0.42, "charge": -0.93, "hydrogen_bonds_accepted": 0}, {"atoms": "Si2–N1", "group": "NH₂", "length_ang": 1.746, "bond_order": 0.76, "charge": -1.01, "hydrogen_bonds_accepted": 1, "angle_from_the_leaving_atom": 90}, {"atoms": "Si2–N3", "group": "NH₃", "length_ang": 1.943, "bond_order": 0.47, "charge": -0.77, "hydrogen_bonds_accepted": 0, "angle_from_the_leaving_atom": 174}, {"atoms": "Si2–N4", "group": "NH₂", "length_ang": 1.713, "bond_order": 0.83, "charge": -1.04, "hydrogen_bonds_accepted": 0, "angle_from_the_leaving_atom": 92}, {"atoms": "Si2–O11", "group": "O(P)", "length_ang": 1.667, "bond_order": 0.66, "charge": -1.0, "hydrogen_bonds_accepted": 0, "angle_from_the_leaving_atom": 85}]}, {"point": "saddle 3", "what": "Between the two ends of its descents, Si2–N5 breaks.", "unstable_mode_per_cm": "106i", "that_mode_mostly_changes": ["Si2–N5"], "free_energy_at_25_C_kJ_per_mol": {"ωB97M-V": 5.4, "PBE0-D3(BJ)": 3.2, "r²SCAN-D4": -1.0, "LC-ωPBE-D3(BJ)": 1.6, "ωB97M-V in C-PCM": 22.9}, "energy_without_thermal_terms_by_ωB97M-V_kJ_per_mol": -63.3, "centre": "Si2", "centre's_charge": 1.79, "centre's_neighbours": [{"atoms": "Si2–N5", "group": "NH₂(Si), which leaves", "length_ang": 2.704, "bond_order": 0.12, "charge": -1.0, "hydrogen_bonds_accepted": 0}, {"atoms": "Si2–N1", "group": "NH₂", "length_ang": 1.714, "bond_order": 0.82, "charge": -1.01, "hydrogen_bonds_accepted": 1, "angle_from_the_leaving_atom": 79}, {"atoms": "Si2–N3", "group": "NH₃", "length_ang": 1.864, "bond_order": 0.54, "charge": -0.78, "hydrogen_bonds_accepted": 0, "angle_from_the_leaving_atom": 171}, {"atoms": "Si2–N4", "group": "NH₂", "length_ang": 1.698, "bond_order": 0.85, "charge": -1.04, "hydrogen_bonds_accepted": 0, "angle_from_the_leaving_atom": 88}, {"atoms": "Si2–O11", "group": "O(P)", "length_ang": 1.627, "bond_order": 0.74, "charge": -0.99, "hydrogen_bonds_accepted": 0, "angle_from_the_leaving_atom": 77}]}, {"point": "the products' complex", "molecules": "SiH₇PN₃O₄⁻ + SiH₅N + 3 H₂O", "free_energy_at_25_C_kJ_per_mol": {"ωB97M-V": -22.3, "PBE0-D3(BJ)": -29.4, "r²SCAN-D4": -31.6, "LC-ωPBE-D3(BJ)": -25.9, "ωB97M-V in C-PCM": -17.9}, "energy_without_thermal_terms_by_ωB97M-V_kJ_per_mol": -84.9, "centre": "Si2", "centre's_charge": 1.8, "centre's_neighbours": [{"atoms": "Si2–N5", "group": "NH₂(Si), which leaves", "length_ang": 4.636, "bond_order": 0, "charge": -0.99, "hydrogen_bonds_accepted": 1}, {"atoms": "Si2–N1", "group": "NH₂", "length_ang": 1.73, "bond_order": 0.77, "charge": -1.02, "hydrogen_bonds_accepted": 1}, {"atoms": "Si2–N3", "group": "NH₂", "length_ang": 1.715, "bond_order": 0.8, "charge": -1.03, "hydrogen_bonds_accepted": 1}, {"atoms": "Si2–N4", "group": "NH₂", "length_ang": 1.706, "bond_order": 0.83, "charge": -1.05, "hydrogen_bonds_accepted": 0}, {"atoms": "Si2–O11", "group": "O(P)", "length_ang": 1.656, "bond_order": 0.68, "charge": -0.98, "hydrogen_bonds_accepted": 0}]}], "other_minima": [{"point": "intermediate 3", "what": "an adduct", "molecules": "Si₂H₁₂PN₄O₄⁻ + 3 H₂O", "free_energy_at_25_C_kJ_per_mol": {"ωB97M-V": -39.8, "PBE0-D3(BJ)": -44.8, "r²SCAN-D4": -47.8, "LC-ωPBE-D3(BJ)": -50.3, "ωB97M-V in C-PCM": -16.7}, "energy_without_thermal_terms_by_ωB97M-V_kJ_per_mol": -119.2, "centre": "Si2", "centre's_charge": 1.73, "centre's_neighbours": [{"atoms": "Si2–N5", "group": "NH(Si), which leaves", "length_ang": 1.735, "bond_order": 0.74, "charge": -1.19, "hydrogen_bonds_accepted": 0}, {"atoms": "Si2–N1", "group": "NH₂", "length_ang": 1.714, "bond_order": 0.85, "charge": -1.03, "hydrogen_bonds_accepted": 0, "angle_from_the_leaving_atom": 125}, {"atoms": "Si2–N3", "group": "NH₃", "length_ang": 1.971, "bond_order": 0.44, "charge": -0.77, "hydrogen_bonds_accepted": 0, "angle_from_the_leaving_atom": 94}, {"atoms": "Si2–N4", "group": "NH₃", "length_ang": 1.973, "bond_order": 0.45, "charge": -0.77, "hydrogen_bonds_accepted": 0, "angle_from_the_leaving_atom": 91}, {"atoms": "Si2–O10", "group": "O(P)", "length_ang": 1.679, "bond_order": 0.65, "charge": -1.01, "hydrogen_bonds_accepted": 0, "angle_from_the_leaving_atom": 115}]}], "ways_into_side_wells": [{"from": "intermediate 1", "to": "intermediate 3", "point": "saddle 4", "what": "Between the two ends of its descents, H20 moves from O11 to N4.", "unstable_mode_per_cm": "377i", "that_mode_mostly_changes": ["N4–H20", "O11–H20"], "free_energy_at_25_C_kJ_per_mol": {"ωB97M-V": -14.1, "PBE0-D3(BJ)": -18.9, "r²SCAN-D4": -24.8, "LC-ωPBE-D3(BJ)": -23.0, "ωB97M-V in C-PCM": -1.1}, "energy_without_thermal_terms_by_ωB97M-V_kJ_per_mol": -77.0, "centre": "Si2", "centre's_charge": 1.73, "centre's_neighbours": [{"atoms": "Si2–N5", "group": "NH(Si), which leaves", "length_ang": 1.734, "bond_order": 0.77, "charge": -1.18, "hydrogen_bonds_accepted": 0}, {"atoms": "Si2–N1", "group": "NH₂", "length_ang": 1.715, "bond_order": 0.83, "charge": -1.04, "hydrogen_bonds_accepted": 0, "angle_from_the_leaving_atom": 128}, {"atoms": "Si2–N3", "group": "NH₃", "length_ang": 2.048, "bond_order": 0.39, "charge": -0.77, "hydrogen_bonds_accepted": 0, "angle_from_the_leaving_atom": 88}, {"atoms": "Si2–N4", "group": "NH₂", "length_ang": 1.802, "bond_order": 0.63, "charge": -0.95, "hydrogen_bonds_accepted": 1, "angle_from_the_leaving_atom": 117}, {"atoms": "Si2–O10", "group": "O(P)", "length_ang": 1.771, "bond_order": 0.52, "charge": -0.99, "hydrogen_bonds_accepted": 0, "angle_from_the_leaving_atom": 89}], "other_changing_bonds": [{"atoms": "N4–H20", "length_ang": 1.423, "bond_order": 0.32}, {"atoms": "O11–H20", "length_ang": 1.116, "bond_order": 0.53}]}], "net_reaction": {"about": "That bond's reaction with the neutral reagent, between separate molecules in the continuum with no explicit water, each at 1 mol/L but for water, which is pure. The form of N[Si](N)(N)OP(=O)(O)O that is used has NH₃(Si) and O(P) in place of the named form's NH₂(Si) and OH(P), since none was found that is clearly lower by ωB97M-V. Against eight measured equilibria, ωB97M-V's net reactions are 28 kJ/mol (109%) too favourable for the four in which HF replaces a borate's OH, and 6 (47%) off on average for the rest.", "smiles": "N[Si](N)(N)N[SiH3] + O=P(O)(O)O >> N[SiH3] + N[Si](N)(N)OP(=O)(O)O", "free_energy_at_25_C_kJ_per_mol": {"ωB97M-V": -74.6, "PBE0-D3(BJ)": -76.4, "r²SCAN-D4": -79.8, "LC-ωPBE-D3(BJ)": -78.6, "CCSD(T)": -73.0, "ωB97M-V in C-PCM": -64.8}, "energy_without_thermal_terms_by_ωB97M-V_kJ_per_mol": -85.0}, "starts_in_the_search": 10204, "series": ["Si–NHSiH₃, with NH₂ or OH on the centre, in which what changes is the number of OH groups on the centre", "Si–NHSiH₃, with NH₂ or F on the centre, in which what changes is the number of F groups on the centre", "Si–NHSiH₃, with NH₂ or H on the centre, in which what changes is the number of H groups on the centre", "Si–NHSiH₃, with NH₂ or CH₃ on the centre, in which what changes is the number of CH₃ groups on the centre", "Si–NHSiH₃, with NH₂ or SiH₃ on the centre, in which what changes is the number of SiH₃ groups on the centre", "Si–NHSiH₃, with NH₂ or OSiH₃ on the centre, in which what changes is the number of OSiH₃ groups on the centre", "Si(NH₂)–NHSiH₃, with NH₂ or NHSiH₃ on the centre, in which what changes is the number of NHSiH₃ groups on the centre", "Si(NH₂)₃ bound to N, in which what changes is the group that leaves", "Si(NH₂)₃ bound to SiH₃ through a bridge, in which what changes is the bridge", "Si(NH₂)₃–NHSiH₃ with each etchant"], "structures_ang": {"the separate cluster": ["N -0.501 1.489 0.628", "Si 0.413 0.029 0.599", "N 2.025 0.571 0.354", "N 0.536 -1.035 1.945", "N -0.399 -0.903 -0.616", "Si -1.293 -0.331 -1.976", "H -0.137 2.301 1.121", "H -1.515 1.454 0.710", "H 2.795 -0.093 0.399", "H 2.219 1.297 -0.332", "H -0.263 -1.604 2.216", "H 1.068 -0.753 2.766", "H -0.229 -1.908 -0.598", "H -1.598 -1.494 -2.849", "H -0.539 0.672 -2.774", "H -2.581 0.309 -1.592"], "the reactants' complex": ["N -2.106 -0.416 -0.690", "Si -0.699 -1.413 -0.873", "N -1.184 -3.020 -1.217", "N 0.264 -0.521 -2.026", "N 0.279 -1.542 0.540", "Si 0.229 -2.784 1.748", "O 0.719 1.975 -1.127", "P 1.606 2.208 0.180", "O 3.006 1.690 -0.005", "O 0.941 1.277 1.309", "O 1.432 3.663 0.534", "O -1.670 1.544 1.352", "O 3.204 -1.059 -0.310", "O -1.260 4.176 0.485", "H -2.356 0.176 -1.483", "H -2.952 -0.870 -0.344", "H -1.957 -3.185 -1.859", "H -0.493 -3.764 -1.296", "H 1.188 -0.919 -2.210", "H -0.182 -0.343 -2.928", "H 0.609 -0.635 0.893", "H -1.119 -2.979 2.348", "H 1.167 -2.394 2.830", "H 0.656 -4.089 1.185", "H 0.599 1.011 -1.440", "H -0.057 1.405 1.404", "H -1.864 0.916 0.607", "H -1.700 2.454 0.975", "H 3.141 -0.078 -0.206", "H 2.309 -1.375 -0.085", "H -1.477 4.811 1.184", "H -0.273 4.078 0.523"], "saddle 1": ["N 2.182 -1.274 1.941", "Si 1.055 -0.848 0.679", "N -0.412 -0.340 1.707", "N 1.848 0.559 0.073", "N 0.762 -2.387 -0.012", "Si -0.498 -2.928 -1.068", "O -0.350 -0.336 -1.035", "P -1.587 0.571 -1.256", "O -1.013 2.039 -1.648", "O -2.347 0.709 0.068", "O -2.424 0.147 -2.433", "O -1.965 2.686 1.822", "O 0.442 3.003 0.447", "O 1.236 -0.286 -3.265", "H 1.954 -2.051 2.560", "H 2.614 -0.530 2.486", "H -0.150 0.396 2.372", "H -0.735 -1.131 2.275", "H 1.701 0.804 -0.902", "H 2.837 0.637 0.308", "H 1.347 -3.127 0.373", "H -0.405 -4.420 -0.981", "H -0.342 -2.619 -2.508", "H -1.873 -2.592 -0.626", "H -0.466 2.447 -0.924", "H -1.236 0.017 1.159", "H -2.526 3.450 1.623", "H -2.195 2.001 1.135", "H -0.314 2.918 1.072", "H 0.955 2.160 0.515", "H 1.256 0.656 -3.489", "H 0.648 -0.333 -2.469"], "intermediate 1": ["N 0.745 -1.832 0.292", "Si 0.517 -0.203 0.880", "N 1.041 -0.913 2.743", "N -1.043 0.250 1.555", "N 1.874 0.883 0.982", "Si 2.262 2.121 -0.153", "O 0.644 -0.141 -3.103", "P -0.471 0.136 -2.128", "O -1.439 1.231 -2.521", "O 0.096 0.462 -0.703", "O -1.270 -1.256 -1.963", "O 2.669 -1.572 -1.834", "O -3.808 1.310 -1.273", "O -3.031 -1.022 0.033", "H 0.837 -2.601 0.951", "H 0.123 -2.119 -0.463", "H 0.372 -1.601 3.101", "H 1.956 -1.374 2.739", "H -1.165 0.251 2.566", "H -1.407 1.130 1.190", "H 2.457 0.876 1.815", "H 1.186 3.127 -0.353", "H 3.434 2.849 0.414", "H 2.667 1.629 -1.493", "H -2.922 1.332 -1.734", "H 1.095 -0.167 3.444", "H 2.025 -1.051 -2.371", "H 2.159 -1.727 -1.003", "H -3.450 -0.209 -0.334", "H -3.816 2.092 -0.701", "H -2.358 -0.664 0.677", "H -1.978 -1.227 -1.252"], "saddle 2": ["N -0.452 -0.121 -2.334", "Si -0.438 0.802 -0.558", "N 0.181 2.196 -1.349", "N -2.112 0.352 -0.376", "N -0.309 1.618 1.150", "Si -1.100 1.016 2.595", "O 2.079 0.918 1.421", "P 2.092 -0.406 0.567", "O 0.627 -0.439 -0.082", "O 2.217 -1.631 1.447", "O 3.126 -0.317 -0.535", "O -2.255 -2.357 0.637", "O 0.093 -3.164 1.936", "O 2.393 -0.197 -3.093", "H -1.046 0.327 -3.037", "H -0.773 -1.089 -2.248", "H 0.404 2.242 -2.338", "H 0.474 3.034 -0.857", "H -2.696 0.911 0.244", "H -2.656 0.114 -1.204", "H -0.427 2.634 1.085", "H -2.577 1.161 2.538", "H -0.607 1.781 3.768", "H -0.757 -0.412 2.759", "H 0.341 -4.042 1.613", "H 0.509 -0.163 -2.717", "H 1.003 1.368 1.369", "H -1.404 -2.590 1.072", "H 0.884 -2.585 1.741", "H -2.152 -1.422 0.339", "H 2.681 -0.217 -2.137", "H 2.658 0.678 -3.415"], "intermediate 2": ["N -1.286 -1.246 -1.226", "Si -0.888 0.213 -0.351", "N -0.232 1.045 -1.980", "N -2.013 1.475 -0.078", "N -1.367 -0.687 1.366", "Si -0.828 0.151 2.869", "O 2.309 -0.377 -1.388", "P 2.207 0.201 0.025", "O 2.716 -0.750 1.103", "O 2.792 1.608 0.133", "O 0.622 0.376 0.336", "O 1.224 3.436 -1.015", "O 1.070 -2.784 -1.554", "O 0.839 -2.729 1.316", "H -1.940 -1.896 -0.795", "H -1.544 -1.135 -2.206", "H -0.903 1.111 -2.750", "H 0.586 0.509 -2.302", "H -2.744 1.439 0.625", "H -2.188 2.209 -0.758", "H -2.359 -0.946 1.410", "H -0.833 1.611 2.666", "H -1.804 -0.205 3.926", "H 0.508 -0.352 3.228", "H 0.860 -2.969 0.366", "H 0.126 1.995 -1.779", "H 0.709 3.840 -0.301", "H 1.828 2.780 -0.557", "H 0.180 -2.353 -1.494", "H 1.655 -1.981 -1.521", "H 1.528 -2.014 1.351", "H -0.831 -1.576 1.331"], "saddle 3": ["N -1.363 -1.096 -1.237", "Si -0.765 0.379 -0.601", "N -0.107 1.105 -2.186", "N -1.890 1.565 -0.144", "N -1.411 -0.957 1.658", "Si -1.290 0.042 3.079", "O 2.377 -0.452 -1.402", "P 2.253 0.196 -0.025", "O 2.716 -0.687 1.123", "O 2.819 1.610 0.027", "O 0.637 0.379 0.226", "O 1.347 3.388 -1.286", "O 0.975 -2.766 -1.567", "O 1.066 -2.843 1.297", "H -1.975 -1.666 -0.658", "H -1.741 -1.052 -2.185", "H -0.797 1.197 -2.938", "H 0.678 0.530 -2.528", "H -2.668 1.310 0.460", "H -1.563 2.505 0.077", "H -2.308 -1.441 1.567", "H -2.395 1.030 3.044", "H -1.401 -0.714 4.358", "H 0.016 0.737 3.073", "H 0.978 -2.998 0.332", "H 0.303 2.049 -2.000", "H 0.865 3.910 -0.628", "H 1.928 2.765 -0.756", "H 0.099 -2.318 -1.517", "H 1.592 -1.986 -1.542", "H 1.685 -2.067 1.322", "H -0.660 -1.653 1.560"], "the products' complex": ["N -1.470 1.338 -1.889", "Si -1.560 0.211 -0.579", "N -1.252 -1.323 -1.281", "N -2.951 0.076 0.400", "N 1.409 -1.836 2.334", "Si -0.116 -2.467 2.909", "O 1.977 0.690 -0.325", "P 1.052 1.325 0.687", "O 0.979 2.824 0.690", "O 1.428 0.848 2.156", "O -0.417 0.720 0.505", "O 1.536 -1.982 -0.721", "O 1.314 3.943 -1.822", "O 1.199 1.274 -2.914", "H 2.229 -2.100 2.885", "H -1.480 2.328 -1.638", "H -1.115 -1.389 -2.288", "H -1.762 -2.134 -0.935", "H -3.133 0.767 1.125", "H -3.821 -0.268 0.000", "H 1.196 3.604 -0.904", "H -0.408 -1.855 4.228", "H -0.131 -3.946 3.069", "H -1.152 -2.084 1.927", "H 1.609 1.015 -2.055", "H -2.133 1.193 -2.652", "H 0.572 -1.877 -0.889", "H 1.818 -1.045 -0.592", "H 1.598 -2.058 1.345", "H 1.315 3.120 -2.354", "H 0.236 1.258 -2.686", "H 1.434 -0.172 2.261"], "intermediate 3": ["N -0.236 2.882 1.218", "Si -0.155 1.384 0.389", "N -1.509 0.675 1.633", "N 1.090 2.194 -0.910", "N 0.976 0.113 0.726", "Si 1.220 -0.972 2.038", "O 0.215 0.335 -2.815", "P -1.166 0.115 -2.184", "O -2.317 0.571 -3.055", "O -1.225 1.069 -0.865", "O -1.330 -1.328 -1.680", "O 2.368 -1.038 -1.914", "O 0.591 -3.086 -1.120", "O -2.340 -1.936 0.685", "H 0.337 3.688 0.986", "H -0.774 3.035 2.065", "H -2.357 1.245 1.569", "H -1.800 -0.289 1.383", "H 0.780 3.121 -1.215", "H 2.053 2.291 -0.577", "H 1.622 -0.081 -0.045", "H 2.664 -1.300 2.147", "H 0.759 -0.348 3.304", "H 0.486 -2.264 1.899", "H -0.123 -2.416 -1.327", "H -1.244 0.677 2.623", "H 1.600 -0.526 -2.280", "H 1.080 1.592 -1.755", "H -1.724 -2.596 1.038", "H 0.511 -3.244 -0.167", "H 1.931 -1.846 -1.570", "H -1.984 -1.715 -0.225"], "saddle 4": ["N 2.210 -1.928 0.544", "Si 1.277 -0.601 1.100", "N 1.688 -1.239 3.002", "N -0.466 -0.968 1.378", "N 1.838 0.972 1.564", "Si 1.899 2.358 0.533", "O 0.891 -1.327 -2.691", "P 0.080 -0.480 -1.747", "O -0.560 0.745 -2.387", "O 0.957 0.017 -0.529", "O -1.047 -1.366 -1.042", "O -2.767 0.178 -3.924", "O -2.363 2.027 -0.846", "O -3.679 -0.451 -1.200", "H 2.718 -2.582 1.129", "H 2.413 -2.049 -0.443", "H 1.426 -2.218 3.154", "H 2.685 -1.167 3.233", "H -0.672 -1.704 2.055", "H -0.912 -1.277 0.063", "H 2.194 1.124 2.505", "H 0.574 2.818 0.048", "H 2.462 3.459 1.367", "H 2.793 2.213 -0.644", "H -1.660 1.612 -1.417", "H 1.184 -0.693 3.707", "H -3.326 -0.100 -3.173", "H -1.002 -0.145 1.665", "H -3.436 0.482 -1.014", "H -2.682 2.787 -1.354", "H -1.917 0.397 -3.468", "H -2.801 -0.894 -1.168"]}, "run_times": ["search by a learned potential (OrbMol-v2) plus a model of solvation (32 atoms): 810 s on 32 vCPUs (Intel Xeon).", "convergence of saddles, with the descents to their ends, by B3LYP-D4 in C-PCM water, in PySCF, 6 runs (32 atoms): 971 to 1,501 s each on 16 vCPUs (AMD EPYC).", "relaxation of the lowest candidates by B3LYP-D4 in C-PCM water, in PySCF, 5 runs (32 atoms): 588 to 798 s each on 16 vCPUs (AMD EPYC, Intel Xeon).", "vibrations by B3LYP-D4 in C-PCM water, in PySCF, 9 runs (32 atoms): 809 to 1,551 s each on 32 vCPUs (AMD EPYC, Intel Xeon).", "def2-TZVPD single points in PySCF, in four functionals in SMD water, and in ωB97M-V also in C-PCM and a vacuum, 11 runs (32 atoms): 748 to 1,231 s each on 8 vCPUs (AMD EPYC).", "search by a learned potential (OrbMol-v2) plus a model of solvation, 6 runs (16 to 17 atoms): 94 to 438 s each on 16 vCPUs (AMD EPYC, Intel Xeon).", "relaxation of the lowest candidates by B3LYP-D4 in C-PCM water, in PySCF, 4 runs (7 to 16 atoms): 19 to 199 s each on 4 vCPUs (AMD EPYC, Intel Xeon).", "vibrations by B3LYP-D4 in C-PCM water, in PySCF, 3 runs (16 to 17 atoms): 174 to 262 s each on 16 vCPUs (AMD EPYC, Intel Xeon).", "search by a learned potential (OrbMol-v2) plus a model of solvation, 2 runs (7 to 8 atoms): 22 to 161 s each on 4 vCPUs (AMD EPYC).", "vibrations by B3LYP-D4 in C-PCM water, in PySCF, 2 runs (7 to 8 atoms): 32 to 79 s each on 4 vCPUs (AMD EPYC).", "relaxation of the lowest candidates by B3LYP-D4 in C-PCM water, in PySCF (17 atoms): 192 s on 8 vCPUs (Intel Xeon).", "def2-TZVPD single points in PySCF, in four functionals in SMD water, and in ωB97M-V also in C-PCM and a vacuum, 5 runs (7 to 17 atoms): 45 to 296 s each on 4 vCPUs (AMD EPYC)."]}